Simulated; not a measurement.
{"formula": "RbLiPbSe2", "space_group": "C2/m", "property": "spin–orbit splittings at the band edges", "method": {"name": "r²SCAN with spin–orbit coupling", "program": "dft", "known_error": "In our tests on 11 semiconductors with no atom heavier than tellurium, r²SCAN's split-off energies were typically 5% under the measured ones (in Carrier and Wei, arXiv:cond-mat/0403409), while its gaps are usually too narrow, and its spin splittings have had only one test against measurement (Sakano et al., arXiv:1205.3005)."}, "notes": ["The bands, and so the gap, were made self-consistent with spin–orbit coupling, with no atom moved.", "The crystal has an inversion, which with time reversal keeps every level twofold, so no band's spins are split.", "Coordinates of k are in the reciprocal axes of the conventional cell.", "The remaining notes are on the crystal's structure and ground state.", "Without spin–orbit coupling, the gap in r²SCAN+rVV10 of a compound of Pb, Bi or Po can be far wider than the real one, as it is in PbTe and Bi₂Te₃.", "With spin–orbit coupling a gap in r²SCAN+rVV10 is usually too narrow, so it needn't be nearer the real one than the gap without."], "values": {"r²SCAN_gap_without_the_coupling_eV": 1.79, "r²SCAN_gap_with_the_coupling_eV": 1.61, "valence_top_at": "near k = (0.99, 0.16, 0)", "conduction_bottom_at": "zone-boundary point k = (1, 0, 0)", "valence_spin_splitting_meV": 0, "valence_spin_splitting_coefficient_α_eV_Å": 0, "conduction_spin_splitting_meV": 0, "conduction_spin_splitting_coefficient_α_eV_Å": 0}, "structure": {"cell": {"a": 15.249, "b": 4.403, "c": 9.366, "beta": 87.24}, "sites": [["Rb", "4i", 0.1765, 0, 0.1919], ["Li", "4i", 0.193, 0, 0.5707], ["Pb", "4i", 0.4531, 0, 0.2678], ["Se", "4i", 0.1465, 0, 0.8381], ["Se", "4i", 0.3629, 0, 0.5296]], "relaxed_in": "r²SCAN+rVV10", "starting_structure": "a calculated one from the Alexandria database"}, "ground_state": {"method": "r²SCAN+rVV10", "program": "dft", "energy_above_hull_meV_per_atom": 42, "magnetic_order": "none"}, "notes_on_the_results": {"notes": ["Without the coupling, neither edge is a threefold level that lies clear of the other bands, so no split-off energy is given."]}, "run_times": {"this_property": ["r²SCAN single point, 2 runs (10 atoms): 9 s (30 k-points) and 28 s (144 k-points) on 4 vCPUs (Intel Xeon).", "r²SCAN single point with band energies (10 atoms, 30 k-points, bands at 86 k-points): 6 s on 16 vCPUs (AMD EPYC).", "r²SCAN single point with band energies (10 atoms, 30 k-points, bands at 19 k-points): 14 s on 4 vCPUs (Intel Xeon).", "r²SCAN+SOC single point with band energies (10 atoms, 30 k-points, with a search for the band edges over many further k-points): 11 s on 16 vCPUs (AMD EPYC).", "Together these used 7.9 vCPU-minutes."]}}